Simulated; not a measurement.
{"material": "amorphous SiO₂/largely crystalline HfO₂ with an oxide layer of 75% Ti and 25% Sr", "family": "dipole layers between amorphous silica and largely crystalline hafnia", "design": {"dopant": "Ti", "codopant": "Sr", "share": 25}, "added_cations_1e14_per_cm2": {"Sr": 1.81, "Ti": 5.44}, "method": "Learned potentials made this structure. NEP89 quenched the two films, and PET-MAD relaxed them, and then, with every mass set to 25 u, melted the middle of the stack at 5000 K, held it at 3200 K for 4.5 ps, cooled it to 1400 K in 9 ps and then to 100 K, and relaxed it. r²SCAN at 500 eV (PAW, Γ point, dipole correction) then relaxed it for up to 12 steps, towards 0.12 eV/Å. Atoms tagged 0 stayed where the potentials put them, and those tagged 2 moved as one body. The undoped stacks' and crystalline oxides' values were calculated beforehand in the DFT code, with the same PAW files. A threshold shift is the vacuum step of a blank, which is the same stack with a layer of HfO₂, less this stack's.", "check_against_measurements": "This method missed its check: for six elements, differences between mean shifts were 0.32 V off, where 0.25 was allowed and predicting no change gives 0.44. That supports a large change's direction, and not its size. The other quantities are unchecked. Measured with Sr alone, in other stacks: the most negative of five caps of unknown dose (Kirsch et al., Applied Physics Letters, 2008), whose shifts were 0.25 to 0.6 V in size (Sivasubramani et al., VLSI Symposium 2007). Measured with Ti alone, in other stacks: about +0.25 V for 1 nm of its oxide (Maeng et al., Applied Physics Letters 96, 082905, 2010).", "limits": "There is no silicon channel, gate metal or fixed charge, and the layer was put at the interface by hand. The potentials have no explicit long-range electrostatics. PET-MAD's energies favour large dipoles more than r²SCAN's do, so it probably exaggerates differences between layers. The slab's free faces can set its gap. The melt's height is fixed by an assumed volume for each oxide, which the added thickness mostly repeats.", "note": "This is one small glass. Its step scatters from glass to glass by 0.6 to 1.2 V, depending on the layer, so only the mean of many is a prediction. A state's shares are as the DFT code divides it among the atoms, and another division would give other shares.", "zero_of_the_shifts": "The blank only adds HfO₂ to HfO₂, which should shift nothing, yet its vacuum step lies 0.26 ± 0.05 V from that of the stack with no layer, for an unknown cause. So the zero of these shifts is unsure by about that much, and those from the blank were mostly more negative than the measured ones.", "threshold_shift_of_all_cells_V": {"mean": -0.443, "standard_error": 0.079, "cells": 128, "mean_from_the_stack_with_no_layer": -0.178}, "r2SCAN": {"vacuum_step_hafnia_less_silica_eV": -1.675, "slab_gap_eV": 2.667, "highest_filled_state_shares": {"O": 0.92, "Si": 0.0, "Hf": 0.06, "Sr": 0.01, "Ti": 0.0}, "lowest_empty_state_shares": {"O": 0.18, "Si": 0.01, "Hf": 0.02, "Sr": 0.0, "Ti": 0.79}, "threshold_shift_V": 0.286, "largest_force_left_eV_per_angstrom": 0.209, "dopants": {"Sr": {"effective_coordination_number": 4.39, "oxygen_bond_angstrom": 2.516, "share_of_its_oxygens_on_Si": 0.67, "share_of_its_oxygens_on_Hf": 0.22}, "Ti": {"effective_coordination_number": 4.47, "oxygen_bond_angstrom": 1.886, "share_of_its_oxygens_on_Si": 0.41, "share_of_its_oxygens_on_Hf": 0.5}}, "Si_O_Si_bridges": 41, "oxygens_on_one_Si": 14, "O_O_bonds": 0}, "structure_from_the_learned_potentials": {"cell_angstrom": [10.5, 10.5, 29.0], "elements": "O O O Si O O Si Si O O O O O O Si O O Si Si O O O Si O O Si Si Si Si O O O Si Si O O O O O O O O O Si O Si O O O O O O Si Si Si O Si O Si O Si O O Si O Si Si O O O O O O O Hf O O O Hf O O O Hf O O O O Hf Hf Hf O Hf Hf Hf O Hf Hf O Hf O Hf Hf O O O Hf Hf O O O O O Hf O O O Hf O O O Hf Hf O Hf O Hf Hf O O O O O O O O O Hf O O O O O O O O O O Sr Ti Ti O Ti O O O Ti O O O Ti Sr O Ti O O O", "tags": "0010101110110011100001100000111101010111100011001100110001111111000011002121222112111212221121211121112122122111121222122221211111122211222212121111111111111111111111", "positions_angstrom": [[1.993, 1.491, 8.892], [4.124, 2.274, 7.495], [9.617, 8.148, 12.39], [9.264, 4.665, 5.97], [8.794, 8.962, 10.062], [5.684, 2.677, 5.463], [4.463, 9.954, 9.564], [4.588, 2.402, 10.803], [5.603, 9.112, 10.375], [8.797, 4.752, 7.525], [1.507, 8.24, 19.631], [1.07, 5.696, 9.586], [2.145, 7.383, 7.955], [10.11, 0.345, 8.647], [6.933, 5.358, 10.83], [8.976, 1.865, 12.562], [3.71, 3.34, 9.762], [0.971, 0.713, 7.884], [4.201, 2.12, 5.889], [4.209, 0.537, 5.527], [8.827, 8.846, 5.98], [3.87, 2.615, 12.307], [8.677, 10.337, 9.23], [0.707, 1.694, 6.601], [6.186, 9.282, 5.959], [2.077, 8.446, 6.722], [9.853, 7.606, 6.29], [4.667, 9.713, 6.348], [8.152, 9.566, 16.398], [4.76, 7.815, 12.648], [5.429, 5.669, 11.349], [6.815, 4.821, 9.298], [0.854, 7.152, 8.919], [1.51, 5.709, 11.141], [7.365, 2.613, 7.594], [6.127, 2.717, 11.04], [4.688, 10.034, 7.936], [3.102, 9.224, 10.035], [0.136, 5.818, 11.968], [0.773, 8.271, 10.083], [1.678, 9.581, 12.33], [10.065, 7.369, 7.916], [2.804, 2.816, 5.316], [7.881, 3.848, 8.512], [4.418, 0.944, 10.16], [5.646, 9.089, 12.03], [1.689, 9.894, 7.327], [1.978, 3.761, 7.593], [8.764, 3.305, 9.767], [2.422, 7.026, 11.494], [3.549, 8.567, 6.047], [7.71, 10.076, 7.983], [2.028, 8.631, 11.098], [10.277, 6.845, 13.112], [2.926, 2.761, 8.462], [8.186, 3.61, 5.297], [1.425, 3.113, 6.208], [7.879, 6.677, 10.828], [8.335, 8.128, 11.33], [7.233, 8.773, 12.311], [4.893, 6.216, 12.778], [7.974, 0.821, 10.254], [6.063, 5.981, 13.947], [2.941, 3.832, 12.908], [9.304, 6.249, 5.554], [7.235, 2.443, 5.972], [7.643, 9.903, 6.373], [7.726, 0.898, 5.681], [7.611, 4.496, 12.104], [2.07, 4.296, 11.636], [0.268, 4.088, 5.637], [0.856, 7.983, 5.738], [8.199, 4.869, 23.65], [0.009, 1.759, 15.742], [1.655, 3.116, 23.274], [8.919, 2.633, 17.691], [8.197, 1.37, 23.646], [0.183, 10.118, 21.889], [9.57, 8.367, 22.176], [3.918, 1.302, 19.966], [6.842, 8.314, 19.796], [0.181, 3.119, 21.887], [5.392, 8.622, 18.368], [3.887, 9.998, 17.979], [7.764, 5.931, 15.835], [2.906, 10.124, 21.691], [9.358, 8.432, 20.014], [1.656, 10.117, 23.276], [1.656, 6.616, 23.27], [6.906, 6.617, 23.278], [4.08, 8.419, 20.018], [2.492, 3.15, 19.564], [4.322, 8.369, 22.173], [2.654, 10.127, 19.556], [2.95, 8.369, 23.642], [7.958, 10.019, 19.673], [7.954, 6.572, 19.511], [1.347, 1.419, 19.784], [6.902, 3.116, 23.275], [4.741, 1.363, 16.069], [8.08, 3.286, 19.543], [2.541, 6.47, 19.71], [0.507, 1.368, 23.702], [7.84, 3.375, 14.796], [2.95, 4.866, 23.641], [9.569, 1.367, 22.175], [0.095, 1.393, 18.187], [5.758, 8.371, 23.703], [5.432, 3.116, 21.885], [4.322, 7.438, 15.742], [1.356, 2.841, 17.659], [9.278, 8.624, 15.718], [4.935, 1.433, 17.911], [2.908, 6.619, 21.687], [2.492, 4.931, 16.029], [5.434, 6.619, 21.888], [4.317, 1.366, 22.175], [0.509, 4.87, 23.7], [3.853, 3.208, 18.123], [8.157, 10.118, 21.692], [6.905, 10.117, 23.275], [9.568, 4.868, 22.175], [8.2, 8.367, 23.648], [5.259, 4.688, 18.416], [0.509, 8.365, 23.701], [0.054, 8.435, 18.27], [9.737, 6.53, 15.881], [3.586, 6.481, 18.018], [6.32, 0.036, 18.708], [2.141, 3.124, 14.147], [9.237, 4.868, 20.001], [8.156, 6.617, 21.692], [0.184, 6.617, 21.881], [5.758, 4.867, 23.7], [9.09, 1.36, 19.922], [4.036, 4.905, 20.081], [4.321, 4.867, 22.171], [5.756, 1.367, 23.701], [2.903, 3.113, 21.688], [2.948, 1.369, 23.651], [6.762, 8.803, 16.69], [8.154, 3.121, 21.691], [1.099, 7.249, 16.989], [5.436, 10.118, 21.882], [10.341, 4.551, 15.858], [8.987, 9.977, 17.863], [6.37, 2.871, 18.482], [3.64, 0.705, 14.083], [8.0, 2.368, 11.2], [8.762, 2.235, 15.863], [6.179, 6.655, 18.028], [5.994, 6.443, 16.016], [5.337, 4.888, 16.397], [0.697, 7.1, 14.396], [8.053, 0.529, 15.676], [1.299, 3.56, 15.862], [6.802, 4.923, 19.748], [9.043, 6.099, 13.868], [3.73, 5.212, 13.332], [7.63, 4.929, 13.937], [10.069, 10.422, 13.348], [5.204, 10.408, 12.734], [2.799, 6.639, 16.355], [1.475, 4.87, 19.606], [9.181, 6.891, 17.914], [1.106, 10.165, 17.973]]}, "structure_after_r2SCAN": {"cell_angstrom": [10.5, 10.5, 29.0], "elements": "O O O Si O O Si Si O O O O O O Si O O Si Si O O O Si O O Si Si Si Si O O O Si Si O O O O O O O O O Si O Si O O O O O O Si Si Si O Si O Si O Si O O Si O Si Si O O O O O O O Hf O O O Hf O O O Hf O O O O Hf Hf Hf O Hf Hf Hf O Hf Hf O Hf O Hf Hf O O O Hf Hf O O O O O Hf O O O Hf O O O Hf Hf O Hf O Hf Hf O O O O O O O O O Hf O O O O O O O O O O Sr Ti Ti O Ti O O O Ti O O O Ti Sr O Ti O O O", "tags": "0010101110110011100001100000111101010111100011001100110001111111000011002121222112111212221121211121112122122111121222122221211111122211222212121111111111111111111111", "positions_angstrom": [[1.993, 1.491, 8.892], [4.124, 2.274, 7.495], [9.65, 8.041, 12.215], [9.264, 4.665, 5.97], [8.747, 8.872, 9.965], [5.684, 2.677, 5.463], [4.466, 9.897, 9.538], [4.565, 2.313, 10.738], [5.712, 9.185, 10.303], [8.797, 4.752, 7.525], [0.823, 8.34, 19.239], [0.919, 5.683, 9.568], [2.145, 7.383, 7.955], [10.11, 0.345, 8.647], [6.794, 5.354, 10.7], [8.654, 2.056, 12.967], [3.774, 3.324, 9.722], [0.971, 0.713, 7.884], [4.201, 2.12, 5.889], [4.209, 0.537, 5.527], [8.827, 8.846, 5.98], [3.899, 2.589, 12.226], [8.699, 10.309, 9.24], [0.707, 1.694, 6.601], [6.186, 9.282, 5.959], [2.077, 8.446, 6.722], [9.853, 7.606, 6.29], [4.667, 9.713, 6.348], [7.677, 9.443, 15.88], [4.592, 7.885, 12.398], [5.262, 5.728, 11.086], [6.727, 4.778, 9.189], [0.854, 7.152, 8.919], [1.418, 5.593, 11.093], [7.365, 2.613, 7.594], [6.151, 2.482, 10.847], [4.688, 10.034, 7.936], [3.187, 9.046, 10.029], [0.141, 5.627, 12.07], [0.792, 8.276, 10.067], [1.704, 9.502, 12.29], [10.065, 7.369, 7.916], [2.804, 2.816, 5.316], [7.881, 3.848, 8.512], [4.246, 0.854, 10.181], [5.678, 9.087, 11.955], [1.689, 9.894, 7.327], [1.978, 3.761, 7.593], [8.688, 3.296, 9.822], [2.375, 6.896, 11.444], [3.549, 8.567, 6.047], [7.71, 10.076, 7.983], [2.061, 8.536, 11.073], [10.145, 6.749, 13.068], [2.926, 2.761, 8.462], [8.186, 3.61, 5.297], [1.425, 3.113, 6.208], [7.832, 6.596, 10.696], [8.31, 8.023, 11.226], [7.228, 8.615, 12.269], [4.626, 6.262, 12.478], [8.335, 0.756, 10.518], [5.81, 6.08, 13.633], [2.835, 3.736, 12.72], [9.304, 6.249, 5.554], [7.235, 2.443, 5.972], [7.643, 9.903, 6.373], [7.726, 0.898, 5.681], [7.366, 4.44, 11.956], [2.004, 4.139, 11.389], [0.268, 4.088, 5.637], [0.856, 7.983, 5.738], [7.462, 4.902, 23.108], [-0.375, 1.625, 15.288], [0.917, 3.149, 22.732], [8.276, 2.499, 16.963], [7.459, 1.402, 23.104], [-0.554, 10.15, 21.347], [8.832, 8.399, 21.633], [3.232, 1.334, 19.457], [6.147, 8.363, 19.282], [-0.556, 3.151, 21.345], [4.693, 8.647, 17.853], [3.204, 10.039, 17.422], [7.315, 5.835, 15.578], [2.169, 10.157, 21.149], [8.658, 8.514, 19.512], [0.918, 10.15, 22.734], [0.918, 6.648, 22.728], [6.169, 6.649, 22.736], [3.408, 8.46, 19.458], [1.808, 3.17, 19.035], [3.584, 8.402, 21.63], [1.957, 10.169, 19.009], [2.212, 8.402, 23.1], [7.27, 10.059, 19.13], [7.208, 6.581, 19.034], [0.66, 1.424, 19.202], [6.165, 3.149, 22.733], [4.322, 1.408, 15.582], [7.446, 3.278, 18.932], [1.796, 6.503, 19.102], [-0.231, 1.4, 23.16], [7.028, 3.355, 14.551], [2.212, 4.899, 23.098], [8.832, 1.4, 21.633], [-0.568, 1.391, 17.537], [5.021, 8.403, 23.161], [4.694, 3.148, 21.342], [3.771, 7.43, 15.343], [0.705, 2.903, 17.173], [8.94, 8.461, 15.502], [4.308, 1.466, 17.419], [2.171, 6.651, 21.144], [1.916, 4.891, 15.577], [4.696, 6.651, 21.346], [3.579, 1.399, 21.633], [-0.229, 4.902, 23.158], [3.19, 3.224, 17.588], [7.42, 10.15, 21.149], [6.167, 10.15, 22.732], [8.83, 4.9, 21.633], [7.462, 8.4, 23.106], [4.561, 4.717, 17.915], [-0.229, 8.397, 23.159], [-0.606, 8.464, 17.843], [9.296, 6.35, 15.728], [2.991, 6.446, 17.512], [5.642, 0.018, 18.131], [1.891, 2.991, 13.813], [8.535, 4.868, 19.467], [7.419, 6.65, 21.15], [-0.554, 6.649, 21.339], [5.02, 4.9, 23.157], [8.382, 1.4, 19.378], [3.312, 4.929, 19.553], [3.583, 4.9, 21.628], [5.018, 1.399, 23.159], [2.165, 3.145, 21.145], [2.211, 1.401, 23.108], [6.266, 8.704, 16.112], [7.416, 3.153, 21.148], [0.549, 7.012, 16.93], [4.698, 10.151, 21.34], [9.784, 4.376, 15.249], [8.334, 10.006, 17.355], [5.713, 2.882, 17.985], [3.399, 0.464, 13.697], [7.927, 2.402, 11.276], [8.279, 2.076, 15.001], [5.55, 6.687, 17.574], [5.467, 6.502, 15.615], [4.791, 4.939, 15.903], [0.538, 7.026, 14.381], [7.731, 0.287, 14.952], [0.786, 3.427, 15.373], [6.112, 4.907, 19.234], [8.763, 6.176, 13.675], [3.555, 5.17, 13.096], [7.296, 4.943, 13.829], [9.873, 10.386, 13.104], [5.347, 10.41, 12.703], [2.152, 6.611, 15.809], [0.774, 4.875, 19.104], [8.568, 6.844, 17.582], [0.46, 10.139, 17.411]]}, "run_times": ["melt and quench of 2 cells with the learned potential PET-MAD, 64 runs (166 atoms): 2,059 to 6,243 s each on 4 vCPUs (AMD EPYC, Intel Xeon).", "r²SCAN relaxation, 128 runs (166 atoms): 95 to 902 s each on 16 vCPUs (AMD EPYC, Intel Xeon).", "HSE06 single point, 4 runs (166 atoms): 474 to 616 s each on 16 vCPUs (AMD EPYC)."]}